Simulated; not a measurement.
{"material": "amorphous Si₆₀Y₄₀ oxide", "nominal_atomic_percent": {"O": 64.29, "Si": 21.43, "Y": 14.29}, "how_its_cells_were_made": "The learned potential PET-MAD-S 1.6 cooled 6 melts of about 98 atoms (starting temperature 3900 to 4400 K) at 87 to 97 K/ps, with its pressure corrected to DFT's, to 45% of their starting temperature, and then to 300 K in a few ps. VASP, in r²SCAN+rVV10 without spin, then relaxed each glass's atoms and volume at 0 K. Springs kept the hot anions from pairing. So fast a quench leaves more disorder than a real glass has, and the composition may really crystallise or unmix.", "cells": 6, "density": {"method": "The volume that VASP's r²SCAN+rVV10 gave after the learned potential's quench.", "known_error": "It was 4% from the measured density (root mean square) in 45 oxide glasses and dense films.", "g_per_cm3": 3.59}, "thermal_conductivity": {"method": "Calculated by the harmonic theory of Allen and Feldman, in r²SCAN+rVV10 without spin, by our plane-wave PAW DFT code. That relaxed each cell's atoms again at its volume, to 0.003 eV/Å, and found its force constants by perturbation theory, at 500 eV and Γ. They were interpolated to 4×4×4 wavevectors, with the long-ranged forces of the Born charges. A mode's diffusivity sums its couplings to the others by the heat flux, and we gave that sum's delta function a Gaussian's standard deviation of 1.3 to 1.4 meV, which is four spacings of the lower half of the modes. The modes have Bose–Einstein statistics, and the structure is frozen at every temperature. Anharmonicity, the long free paths of sound waves, any electrons' heat and a film's interfaces are left out.", "known_error": "It usually reads low, and it failed its check on films. For about 55 bulk oxide glasses at room temperature, it gave a median 0.8 of the measured value, and 0.65 to 1.1 for eight in ten. About a quarter of those were measured as diffusivities, which we multiplied by our own heat capacities. For 19 oxide and nitride films the median was 0.8 too, but that range was 0.5 to 1.6, and it predicted the changes between one laboratory's films no better than assuming none. In–Zn and In–Ga–Zn oxides read 0.45 to 0.75, and no oxide of Hf or Zr could be checked. Other temperatures are nearly unchecked, and the cold values can be much lower still, as Si₃N₄'s was at 100 K.", "numerical_tests": "In tests on three to fourteen oxide cells each, other k-points, a higher cutoff or HSE06 moved the value at 300 K by under 2%. Twice the atoms moved Al₂O₃'s by 2%, and SiO₂'s by −1 ± 8%. VASP's force constants, with our own sum, agreed within 3% in two cells.", "cautions": ["Some of these results are doubtful; see the notes after them."], "at_300_k_w_per_m_k": 0.73, "its_standard_error_over_the_cells": 0.006, "by_cell_at_300_k_w_per_m_k": {"1": 0.724, "2": 0.737, "3": 0.731, "4": 0.706, "5": 0.749, "6": 0.734}, "thermal_diffusivity_at_300_k_mm2_per_s": 0.356, "by_temperature_w_per_m_k": {"100 K": 0.396, "150 K": 0.53, "200 K": 0.619, "250 K": 0.683, "300 K": 0.73, "400 K": 0.794, "500 K": 0.833, "600 K": 0.859}, "notes_on_the_results": {"cautions": ["In cell 2, some interpolated modes away from Γ are imaginary, and are left out."]}}, "minimum_thermal_conductivity": {"method": "Cahill and Pohl's formula, for comparison, with the speeds of sound from Voigt's averages of VASP's r²SCAN+rVV10 elastic constants. For those a learned potential proposed how the ions follow a strain.", "known_error": "For about 75 oxides and nitrides, the value at 300 K was a median 1.0 times the measured one, and 0.7 to 1.6 for eight in ten. Such cells' Young's moduli average about a fifth under the measured ones, so the speeds are probably a tenth low.", "longitudinal_and_transverse_speeds_km_per_s": [5.54, 2.95], "at_300_k_w_per_m_k": 0.99, "at_high_temperature_w_per_m_k": 1.1}, "thermodynamics": {"method": "Our harmonic sums over the same r²SCAN+rVV10 modes of our DFT code, at constant volume.", "known_error": "They weren't checked against measurements. They leave out anharmonicity, expansion, the glass transition and the configurational entropy.", "heat_capacity_j_per_g_k": {"100 K": 0.226, "150 K": 0.344, "200 K": 0.438, "250 K": 0.512, "300 K": 0.571, "400 K": 0.657, "500 K": 0.713, "600 K": 0.75}, "vibrational_entropy_at_300_k_j_per_k_and_mole_of_atoms": 16.8, "zero_point_energy_mev_per_atom": 88.1}, "vibrations": {"method": "Our sums over the same harmonic r²SCAN+rVV10 modes and Allen–Feldman diffusivities of our DFT code, with the cells pooled. A participation ratio is 1 where all atoms share a mode's energy equally.", "known_error": "They weren't checked against measurements. In four cells of various glasses, VASP's wavenumbers agreed within about 5 cm⁻¹ (root mean square). So small a cell describes the lowest band poorly, and overstates a localised mode's participation ratio.", "columns": ["per cent of the modes", "their mean diffusivity in mm²/s", "per cent of the conductivity at 300 K", "their mean participation ratio at Γ", "per cent of the infrared intensity at Γ, by the Born charges of every cell"], "by_wavenumber_per_cm": {"0 to 100": [6.8, 0.736, 21.0, 0.28, 0.7], "100 to 200": [16.2, 0.486, 31.8, 0.37, 3.7], "200 to 300": [14.8, 0.329, 18.4, 0.41, 6.9], "300 to 400": [12.7, 0.251, 10.7, 0.39, 7.5], "400 to 500": [12.0, 0.255, 8.9, 0.38, 11.7], "500 to 600": [8.6, 0.227, 4.9, 0.33, 7.5], "600 to 700": [3.6, 0.096, 0.7, 0.21, 2.7], "700 to 800": [3.9, 0.114, 0.7, 0.18, 3.6], "800 to 900": [3.8, 0.069, 0.3, 0.1, 10.5], "900 to 1000": [8.1, 0.154, 1.2, 0.17, 21.6], "1000 to 1100": [6.8, 0.213, 1.0, 0.16, 16.5], "1100 to 1200": [2.4, 0.229, 0.3, 0.07, 6.6], "1200 to 1300": [0.2, 0.091, 0.0, 0.02, 0.5]}}, "dielectric_response": {"method": "Perturbation theory in r²SCAN+rVV10 by our DFT code, on a shifted 2×2×2 mesh, with the ions' part from the harmonic modes at Γ. One soft mode can dominate that part in a cell, so these are medians over every cell.", "known_error": "These weren't themselves checked against measurements. In 356 oxide cells both constants were a median 2% above those of a method in VASP, whose static constant erred by about 25% against measured oxides. That one was 1.6 to 1.8 times too high for five of nine films with much La or Zr, and only 0.4 to 0.6 of the four highest measured constants, those of Nb₂O₅, SrTa₂O₆, LaLuO₃ and a bismuth borate.", "electronic_dielectric_constant": 2.89, "static_dielectric_constant": 9.07, "mean_born_charges_e": {"O": -1.88, "Si": 3.22, "Y": 3.63}}, "run_times": ["r²SCAN+rVV10 relaxation, perturbation theory with a field and Allen–Feldman sums in our DFT code, 6 runs (98 atoms): 377 to 533 s each on 16 vCPUs (AMD EPYC)."]}